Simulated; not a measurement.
{"formula": "La2AuGe3", "space_group": "Imm2", "property": "orbital make-up of the electronic states", "method": {"name": "r²SCAN, with Löwdin's projections of the states", "program": "our DFT code", "known_error": "In our tests on 61 crystals, our DFT code and VASP agreed within 0.05 eV on a centre and 1 point on a share nine times in ten, but another choice of orbitals often changes a share by 10 to 60% of itself, and typically moves a centre by 0.1 eV, or by 0.3 for an early metal's d and 0.7 for a metal's p."}, "notes": ["Our DFT code projects the states on free atoms' orbitals, made orthogonal by Löwdin's method, and our own script averages over energy, so counts and shares are approximate.", "A shell's centre is the mean energy of the middle 80% of its filled states, over all its element's atoms, and its marks are the means around their 10% and 90% points. Its count includes its share of the bonds, so a formally empty shell has one too.", "Energies are from the Fermi level, and states are counted down to −12 eV, or −17 for La 5d, Ge 4s and Ge 4p. A shell may have gaps between its marks, so its centre is a mean and needn't be a level. Weight in a distant band can pull a mark far out, and the centre too.", "Densities of states are of both spins, and are converged to about 5%, except beside narrow peaks and in dips. Those at the Fermi level are averaged over about 0.1 eV, so beside a steep edge they take in its tail.", "The rest of the states lies in shells that aren't named, such as most elements' outer s, or in no orbital, as between the atoms. Most metals' empty p shells aren't projected on, so their neighbours' counts and shares take in part of that weight.", "The d shell of La is wide enough to take in part of the neighbours' states, so its weight in the filled states and at the Fermi level can be too high.", "The f shell of La is empty in the free atom, so its count is mixed in from other states, and its weight in the filled states and at the Fermi level depends much on the projection.", "These states are calculated without spin–orbit coupling, which would split Au 5d."], "caution": "The crystal's structure or ground state is in some doubt; see the notes after the results.", "structure": {"cell": {"a": 4.401, "b": 4.414, "c": 14.771}, "sites": [["La", "2a", 0, 0, 0], ["La", "2b", 0, 0.5, 0.2557], ["Au", "2a", 0, 0, 0.5875], ["Ge", "2a", 0, 0, 0.418], ["Ge", "2b", 0, 0.5, 0.6695], ["Ge", "2b", 0, 0.5, 0.836]], "relaxed_in": "r²SCAN", "starting_structure": "a calculated one, made by putting other elements into a structure from the Materials Project or the Crystallography Open Database and relaxing it with the learned potential PET-OMat"}, "values": {"filled_shells": {"La 5d": {"electrons_per_atom": 2.1, "centre_eV": -2.31, "lower_mark_eV": -7.7, "upper_mark_eV": -0.3}, "La 4f": {"electrons_per_atom": 0.2, "centre_eV": -1.8, "lower_mark_eV": -5.9, "upper_mark_eV": -0.2}, "Au 5d": {"electrons_per_atom": 9.5, "centre_eV": -5.31, "lower_mark_eV": -6.3, "upper_mark_eV": -4.0}, "Ge 4s": {"electrons_per_atom": 1.3, "centre_eV": -8.89, "lower_mark_eV": -11.1, "upper_mark_eV": -3.4}, "Ge 4p": {"electrons_per_atom": 2.9, "centre_eV": -3.06, "lower_mark_eV": -7.2, "upper_mark_eV": -0.9}}, "states_at_the_fermi_level_per_eV_per_atom": 0.55, "mean_states_per_eV_per_atom_in_ranges_from_the_fermi_level": {"−1.5 to 0 eV": 0.55, "−0.3 to 0 eV": 0.54, "0 to 0.3 eV": 0.47, "0 to 1.5 eV": 0.49}, "shares_at_the_fermi_level_percent": {"La 5d": 55, "Ge 4p": 21, "La 4f": 5, "Ge 4s": 5, "Au 5d": 3, "the rest": 12}, "states_at_the_fermi_level_per_eV_per_atom_of_its_element": {"La 5d": 0.89, "La 4f": 0.089, "Au 5d": 0.086, "Ge 4s": 0.053, "Ge 4p": 0.23}}, "ground_state": {"method": "r²SCAN", "program": "our DFT code", "energy_above_hull_meV_per_atom": 11, "magnetic_order": "none"}, "notes_on_the_results": {"notes": ["Within 1.5 eV of the Fermi level the density of states, per eV and atom and averaged over about 0.1 eV, is highest (0.86) at the upper end of that range. Within 1.5 eV of the Fermi level it is lowest (0.19) at +0.40 eV.", "The remaining notes are on the crystal's structure and ground state.", "The crystal lies 11 meV per atom above another structure of this formula, one from Alexandria in space group C2/m."]}, "run_times": {"this_property": ["Our DFT code, r²SCAN single point with density of states (6 atoms, 9×9×9 k-mesh, 16×16×16 k-mesh for the density of states): 45 s on 16 vCPUs (AMD EPYC)."]}}